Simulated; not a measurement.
{"formula": "MgCu2", "space_group": "Fd-3m", "property": "sound speeds, the Debye temperature, and rough estimates of the thermal conductivity", "method": {"name": "Christoffel's equation for sound, starting from the crystal as relaxed in r²SCAN+rVV10", "program": "dft", "run_in": "r²SCAN+rVV10", "by_quantity": ["Debye temperature, longitudinal speed of sound, transverse speed of sound: r²SCAN+rVV10, from the elastic constants"], "in_general": "The elastic constants, from strained cells in the ground state's own method, give the speeds and the Debye temperature. Cahill's model gives the conductivity of a glass, and Slack's formula a rough one for the crystal, with no scattering calculated and the anharmonicity guessed from Poisson's ratio. In our test on 51 measured crystals, with r²SCAN's elastic constants, Slack's was typically off by a factor of 2.6, either way. The ground state's own program gives the stresses. Our own scripts fit the elastic constants to them, and apply the published formulas.", "as_run": ["The strained cells have a Gaussian smearing of 0.1 eV, on a k-mesh whose supercell is about 100 Å across."]}, "structure": {"origin_choice": 2, "cell": {"a": 6.933}, "sites": [["Mg", "8a", 0.125, 0.125, 0.125], ["Cu", "16d", 0.5, 0.5, 0.5]], "relaxed_in": "r²SCAN+rVV10", "starting_structure": "a measured one from the Crystallography Open Database"}, "values": {"longitudinal_sound_speed_of_a_polycrystal_in_km/s": 5.21, "shear_sound_speed_of_a_polycrystal_in_km/s": 2.65, "Debye_mean_of_the_sound_speeds_in_km/s": 2.96, "highest_sound_speed_in_any_direction_in_km/s": 5.37, "lowest_sound_speed_in_any_direction_in_km/s": 2.34, "acoustic_impedance_of_a_polycrystal_in_MRayl": 31.4, "Debye_temperature_from_the_elastic_constants_in_K": 367, "least_lattice_thermal_conductivity_at_300_K_by_Cahill's_model_in_W/(m_K)": 0.9, "lattice_thermal_conductivity_at_300_K_by_Slack's_formula_in_W/(m_K)": null}, "notes_on_the_results": {"notes": ["Sound, from the elastic constants by the DFT code's r²SCAN+rVV10: in a polycrystal 5.21 km/s lengthwise and 2.65 in shear, from a bulk modulus of 107 GPa, a shear modulus of 42.4 GPa and a density of 6.03 g/cm³. Its acoustic impedance is 31.4 MRayl.", "The three waves' speeds in km/s are 5.01, 2.88 and 2.88 along a. Over all directions they range from 2.34 to 5.37.", "Debye temperature: 367 K, from a mean speed of 2.96 km/s, which is over the single crystal's directions and weights the slowest waves most.", "Cahill's model gives 0.90 W/(m K) at 300 K for the conductivity that its lattice would have as a glass, which is roughly the least that it could have.", "In r²SCAN+rVV10 it is a metal, whose electrons carry and scatter heat, so Slack's estimate is left out.", "The strained cells have a Gaussian smearing of 0.1 eV, on a k-mesh whose supercell is about 100 Å across. A Gaussian smearing of 0.1 eV, as here, can hide a softness that comes from flat bands at the Fermi level, and this calculation tests neither that width nor its k-mesh."]}, "run_times": {"this_calculation": ["r²SCAN+rVV10 relaxation in a fixed cell for the elastic constants, 2 runs (6 atoms, 21×21×21 k-mesh): 4.8 min (2 steps) and 4.9 min (3 steps) on 16 vCPUs (Intel Xeon)."]}}